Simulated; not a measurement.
{"formula": "Sc(OH)3", "space_group": "R-3", "property": "relaxed structure and formation energy", "method": {"name": "r²SCAN", "program": "dft", "known_error": "On oxides and halides in our tests, it missed measured formation enthalpies by 0.07 eV per atom and volumes by 1% on average. Its competing phases and elements may have used any of our builds. Put on one zero, their energies agreed within 0.13 meV per atom in nine of ten, but about one magnetic run in fifty ended in another state."}, "notes": ["A learned potential took the relaxation's first steps, and DFT finished it. No distortion of lower symmetry was looked for, except any that an order of spins or orbitals brings, so the crystal may be unstable against one.", "The hull is built from a list of measured and predicted phases of these elements, in the same method. Most of those were relaxed by a learned potential and then loosely by DFT, which in a few left the potential's cell as it was.", "In our tests the cohesive energies of 22 transition metals missed by 0.4 eV per atom on average, and a compound carries its elements' errors in proportion.", "The formation energy leaves out zero-point energy, which matters with so much hydrogen.", "A label such as Sc1 counts that element's sites, in the structure's order.", "The formation energy is relative to hcp Sc (ferromagnetic in r²SCAN, unlike the real metal; the moments lower that metal by about 40 meV per Sc atom), O₂ molecules and H₂ molecules.", "The gap in r²SCAN is typically 20 to 30% too narrow, by our tests."], "values": {"formation_energy_eV_per_atom": -2.062, "energy_above_hull_meV_per_atom": 0, "cohesive_energy_eV_per_atom": 4.86, "band_gap_eV": 5.7, "gap_is_direct": false, "least_direct_gap_eV": 5.73, "density_g_per_cm3": 2.63, "volume_Å3_per_atom": 8.67, "magnetic_order": "none", "dimensions_of_bonding": 3, "is_polar": false, "nearest_neighbours_Å": {"O–H": 0.98, "Sc–O": 2.11}, "neighbours": {"Sc1": "6 O at 2.12 Å [ScO₆ octahedron]", "Sc2": "6 O (4 at 2.11 and 2 at 2.15 Å) [ScO₆ octahedron, angles 86 to 94°]", "O1": "1 H at 0.99 Å and 2 Sc at 2.11 and 2.12 Å (Sc–O–Sc 136°)", "O2": "1 H at 0.98 Å and 2 Sc at 2.11 and 2.15 Å (Sc–O–Sc 135°)", "H1": "1 O at 0.98 Å, facing 1 O at 1.90 Å (O–H···O 178°)", "H2": "1 O at 0.99 Å, facing 1 O at 1.73 Å (O–H···O 174°)"}, "shortest_distances_of_other_pairs_Å": {"Sc–Sc": 3.93}, "lowest_mixture_of_other_formulas": [{"formula": "ScO(OH)", "space_group": "Pnma", "share_of_atoms": 0.571, "formation_energy_eV_per_atom": -2.817, "structure_is_from": "the Materials Project"}, {"formula": "H2O", "space_group": "Cmc2_1", "share_of_atoms": 0.429, "formation_energy_eV_per_atom": -1.045, "structure_is_from": "the Materials Project"}], "energy_above_that_mixture_meV_per_atom": -5}, "measured": ["Measured on Sc(OH)3 (Im-3): density 2.65 g/cm³.", "Measured on Sc(OH)3 (Im-3): formation enthalpy -1363.6 kJ/mol (298 K).", "Measured on Sc(OH)3 (Im-3): formation enthalpy -1364 kJ/mol (298.15 K)."], "structure": {"cell": {"a": 11.159, "c": 6.752}, "sites": [["Sc", "3a", 0, 0, 0], ["Sc", "9e", 0.5, 0, 0], ["O", "18f", 0.0106, 0.161, 0.1797], ["O", "18f", 0.0508, 0.2744, 0.5979], ["H", "18f", 0.0242, 0.6005, 0.6515], ["H", "18f", 0.0723, 0.8829, 0.735]], "relaxed_in": "r²SCAN", "before_relaxation": {"source": "a calculated one from the Materials Project", "space_group": "R-3", "cell": {"a": 11.128, "c": 6.732}, "sites": [["Sc", "3a", 0, 0, 0], ["Sc", "9e", 0.5, 0, 0], ["O", "18f", 0.0087, 0.161, 0.1799], ["O", "18f", 0.0522, 0.2756, 0.6012], ["H", "18f", 0.0265, 0.6015, 0.6484], ["H", "18f", 0.0754, 0.8829, 0.7345]]}}, "notes_on_the_results": {"notes": ["Through its 6 O, each Sc shares corners with 6 Sc (Sc–O–Sc 135 to 136°).", "No moments survive from a start with parallel spins.", "The band gap is indirect, from a point near k = (0.78, 0.17, 0.11) to the zone-boundary point k = (0, 1, 0.5). The least direct gap lies at the zone-boundary point k = (0, 1, 0.5). Here k is in the reciprocal axes of the conventional cell."]}, "run_times": {"relaxation_and_ground_state": ["The learned potential PET-MAD, first guess at the structure, which DFT may not use (28 atoms): 12 s on 4 vCPUs (Intel Xeon).", "r²SCAN single point, 2 runs (28 atoms): 7 s (32 k-points, spin-polarised) and 17 s (200 k-points) on 4 vCPUs.", "r²SCAN relaxation (28 atoms, 32 k-points, 4 steps): 10 s on 4 vCPUs (Intel Xeon 6975P-C).", "r²SCAN single point with band energies, 2 runs (28 atoms, 32 k-points): 6 s (bands at 25 k-points) and 23 s (bands at 41 k-points) on 4 vCPUs (Intel Xeon).", "Together these used 5.0 vCPU-minutes."]}}